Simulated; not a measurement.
{"formula": "YZn", "space_group": "Pm-3m", "property": "relaxed structure and formation energy", "method": {"name": "r²SCAN", "program": "dft", "known_error": "On alloys and other crystals with few anions or none in our tests, it missed measured formation enthalpies by 0.05 eV per atom and volumes by 1.5% on average."}, "notes": ["A learned potential took the relaxation's first steps, and DFT finished it. No distortion of lower symmetry was looked for, except any that an order of spins or orbitals brings, so the crystal may be unstable against one.", "The hull is built from a list of measured and predicted phases of these elements, in the same method. Most of those were relaxed by a learned potential and then loosely by DFT, which in a few left the potential's cell as it was.", "In our tests the cohesive energies of 22 transition metals missed by 0.4 eV per atom on average, and a compound carries its elements' errors in proportion.", "The states at the Fermi level are averaged over about 0.1 eV.", "The formation energy is relative to hcp Y (ferromagnetic in r²SCAN, unlike the real metal; the moments lower it by about 40 meV per atom) and hcp Zn.", "The relaxed crystal is itself among the listed phases, one from the Materials Project."], "structure": {"cell": {"a": 3.566}, "sites": [["Y", "1a", 0, 0, 0], ["Zn", "1b", 0.5, 0.5, 0.5]], "relaxed_in": "r²SCAN", "before_relaxation": {"source": "a measured one from the Crystallography Open Database", "space_group": "Pm-3m", "cell": {"a": 3.578}, "sites": [["Y", "1a", 0, 0, 0], ["Zn", "1b", 0.5, 0.5, 0.5]]}}, "values": {"formation_energy_eV_per_atom": -0.385, "energy_above_hull_meV_per_atom": 0, "cohesive_energy_eV_per_atom": 3.18, "band_gap_eV": 0.0, "states_at_fermi_level_per_eV_per_atom": 0.95, "unenhanced_sommerfeld_coefficient_mJ_per_K2_per_mol_of_atoms": 2.24, "density_g_per_cm3": 5.65, "volume_Å3_per_atom": 22.68, "magnetic_order": "none", "dimensions_of_bonding": 3, "is_polar": false, "nearest_neighbours_Å": {"Y–Zn": 3.09}, "neighbours": {"Y": "8 Zn at 3.09 Å and 6 Y at 3.57 Å", "Zn": "8 Y at 3.09 Å [cube]"}, "shortest_distances_of_other_pairs_Å": {"Zn–Zn": 3.57}, "lowest_mixture_of_other_formulas": [{"formula": "YZn2", "space_group": "Imma", "share_of_atoms": 0.5, "formation_energy_eV_per_atom": -0.453, "structure_is_by_analogy": true}, {"formula": "Y2Zn", "space_group": "Pnma", "share_of_atoms": 0.5, "formation_energy_eV_per_atom": -0.273, "structure_is_from": "OQMD"}], "energy_above_that_mixture_meV_per_atom": -22}, "measured": ["Measured at an unlisted temperature: a = 3.578 Å (Comptes Rendus Hebdomadaires des Seances de l'Academie des Sciences, Serie B 277, 353, 1973; COD 1541248). The relaxed volume is 1.0% smaller.", "The measured enthalpy of formation is −0.465 ± 0.023 eV per atom, extrapolated from higher temperatures, at 298 K, from the vapour pressure of zinc, taken here to be of the form with space group Pm-3m (Chiotti et al., 1963).", "The measured bulk modulus is 64.2 GPa, from the elastic constants (quoted by Gschneidner et al., 2005).", "The measured Debye temperature is 307 K, from the elastic constants, on a single crystal (Schiltz et al., Journal of Applied Physics, 1971).", "The measured melting point is 1378 K, by differential thermal analysis (Mason and Chiotti, Metallurgical Transactions A, 1976).", "The measured elastic constants are C₁₂ = 46.5 GPa and C₄₄ = 47.3 GPa (quoted by Gschneidner et al., 2005).", "A measured enthalpy of formation is usually for about 298 K, and from the elements in their standard states. It includes zero-point motion and the heat that the compound and its elements take up from 0 K, which a calculated formation energy leaves out.", "Measured: band gap 0 eV (a metal, no gap).", "Measured: formation enthalpy -89.79 kJ/mol (powder, 298 K, zinc vapour pressure by dew point).", "Measured: formation enthalpy -89.7 kJ/mol (give or take 0.023, extrapolated from higher temperatures, at 298 K, from the vapour pressure of zinc).", "Measured: volume 22.90 Å³/atom (diffraction)."], "notes_on_the_results": {"notes": ["Learned potentials relaxed some other structures of this formula and put them higher, and DFT didn't calculate them. The nearest is in space group Fm-3m, and is estimated to lie about 290 meV per atom higher.", "No lower state came from starting with parallel or opposed spins."]}, "run_times": {"relaxation_and_ground_state": ["The learned potential PET-MAD, first guess at the structure, which DFT may not use (2 atoms): 9 s on 4 vCPUs (Intel Xeon).", "r²SCAN single point, 13 runs: from 1 s (2 atoms, 1,372 k-points, light settings) to 22 s (4 atoms, 864 k-points, spin-polarised, light settings) on 4 vCPUs, summing to 76 s.", "r²SCAN relaxation, 3 runs (2 atoms, 4 steps): from 9 s (4,394 k-points) to 29 s (2,048 k-points, spin-polarised) on 4 vCPUs, summing to 50 s.", "r²SCAN single point with band energies (2 atoms, 11×11×11 k-mesh, bands at 176 k-points): 8 s on 4 vCPUs (AMD EPYC 7571).", "Together these used 9.5 vCPU-minutes."]}}